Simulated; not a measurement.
{"formula": "PuCl3", "space_group": "P6_3/m", "property": "surface energy and band edges", "of": {"face": "(1 0 -1 0)", "termination": "Cl, with Cl at 1.37 Å and Pu at 1.57 Å beneath it as cut"}, "method": {"name": "r²SCAN on a slab, with HSE06 for the band edges that are marked so", "program": "dft", "known_error": "Magnets with a gap are untested, and on ten faces of other crystals ionisation energies were on average 0.8 eV too low in r²SCAN and 0.4 eV off in HSE06, and up to 1.7 and 1.1 too low."}, "notes": ["The slab was started in the crystal's magnetic order, and no other was tried at the face.", "Its f electrons can settle in other orbitals than the crystal's, which isn't checked directly. In our tests that moved a metal's surface energy by about 0.1 J/m², and made an oxide's far too high.", "The moments are sizes, for each element's outermost atoms, however deep those lie. Each is within a sphere whose radius is about 0.4 of its atom's shortest bond, so a change in that bond at the face changes the value by that alone.", "The cut breaks 6.3 Pu–Cl (2.92 Å) bonds per nm², for the two new faces together.", "The slab's atoms weren't shaken in DFT, so any distortion that orders the orbitals at the face may have been missed. In our tests with a U on six faces whose ions have a choice of orbitals, shaking lowered two surface energies, by 12 and 23%.", "The slab is bare and stoichiometric. A learned potential (PET-OMat) chose its cut and starting positions, from which r²SCAN relaxed it, with its middle held. A reconstruction may have been missed.", "The remaining notes are on the crystal's structure and ground state.", "A partly filled 5f shell has several states in r²SCAN, and a calculation can end in one that is up to 0.1 eV per atom above the lowest, with another gap and another ranking of the magnetic orders.", "r²SCAN puts the filled 5f levels of plutonium too high and the empty ones too low, so the real gap may be much wider than r²SCAN's, as it was by 1.5 to 2 eV in our tests of three dioxides.", "With spin–orbit coupling a gap in r²SCAN is usually too narrow, so it needn't be nearer the real one than the gap without.", "r²SCAN can choose the wrong magnetic order, or give one to a crystal that really has none."], "caution": "The crystal's structure or ground state is in some doubt; see the notes after the results.", "values": {"surface_energy_J_per_m2": 0.17, "ionisation_energy_eV": 6.25, "electron_affinity_eV": 5.52, "ionisation_energy_hse06_eV": 7.65, "electron_affinity_hse06_eV": 4.45, "gap_at_face_eV": 0.74, "tensile_surface_stress_averaged_over_directions_N_per_m": 0.6, "outer_atoms_move_out_from_slab_middle_A": {"Cl": 0.02}, "moment_within_spheres_of_topmost_atoms_μB": {"Pu": 4.77}, "their_moment_within_spheres_in_the_crystal_μB": {"Pu": 4.79}}, "structure": {"cell": {"a": 7.412, "c": 4.284}, "sites": [["Pu", "2c", "1/3", "2/3", 0.25], ["Cl", "6h", 0.3895, 0.0853, 0.25]], "relaxed_in": "r²SCAN", "starting_structure": "a measured one from the Crystallography Open Database", "slab": {"atoms": 24, "thickness_A": 19.3, "surface_cell": {"a": 4.28, "b": 7.39, "gamma": 90.0}}}, "ground_state": {"method": "r²SCAN", "program": "dft", "energy_above_hull_meV_per_atom": 0, "magnetic_order": "ferromagnetic", "kind_of_order_is_decided_in_this_method": false}, "notes_on_the_results": {"notes": ["The values leave out spin–orbit coupling, which takes the crystal's gap from 0.74 to 0.60 eV, and can move both band edges.", "The remaining notes are on the crystal's structure and ground state.", "The ground state's moments on plutonium are the spins alone, without the orbital moments that spin–orbit coupling brings. The real moments on plutonium, and their order, may be quite different, or they may vanish.", "A distortion to a lower symmetry strains the crystal by up to 0.7% and shifts atoms by up to 0.04 Å, which is averaged out in the structure that is given."]}, "run_times": {"this_property": ["The learned potential PET-OMat, first guess at the structure, which DFT may not use (8 atoms): 11 s on 4 vCPUs (AMD EPYC).", "The learned potential PET-OMat, screening and relaxations of candidate slabs, 3 runs (at most 96 atoms): from 65 s (1 face) to 5.5 min (14 faces) on 16 vCPUs (AMD EPYC), summing to 8.0 min.", "r²SCAN relaxation in a fixed cell, 6 runs (spin-polarised, cell with vacuum): from 2.5 min (16 atoms, 18 k-points, 4 steps) to 23 min (24 atoms, 12 k-points, 4 steps) on 16 vCPUs, summing to 52 min.", "r²SCAN relaxation in a fixed cell, 2 runs (40 atoms, 12 k-points, spin-polarised, cell with vacuum, 4 steps): 82 min to 2.5 h each on 32 vCPUs (Intel Xeon).", "r²SCAN single point, 9 runs (spin-polarised): from 22 s (8 atoms, 210 k-points) to 13 min (40 atoms, 14 k-points, cell with vacuum) on 16 vCPUs (AMD EPYC), summing to 37 min.", "r²SCAN single point, 2 runs (spin-polarised): 82 s (8 atoms, 168 k-points) and 8.8 min (16 atoms, 12 k-points, cell with vacuum) on 4 vCPUs (AMD EPYC).", "r²SCAN single point, 2 runs (40 atoms, 21 k-points, spin-polarised, cell with vacuum): 43 min to 1.8 h each on 32 vCPUs (Intel Xeon).", "r²SCAN single point with band energies, 2 runs (spin-polarised, cell with vacuum): 3.4 min (24 atoms, 28 k-points, bands at 26 k-points) and 6.3 min (40 atoms, 21 k-points, bands at 21 k-points) on 16 vCPUs (AMD EPYC).", "r²SCAN single point with band energies, 2 runs (8 atoms, bands at 1 k-point, spin-polarised): 49 s (45 k-points) and 89 s (96 k-points) on 4 vCPUs (Intel Xeon).", "r²SCAN single point with band energies (40 atoms, 21 k-points, bands at 21 k-points, spin-polarised, cell with vacuum): 19 min on 32 vCPUs (AMD EPYC).", "HSE06 single point with band energies, 2 runs (8 atoms, 45 k-points, bands at 6 k-points, spin-polarised): 1.8 to 2.1 min each on 16 vCPUs.", "PBEsol+U single point, 2 runs (8 atoms, 12 k-points, spin-polarised): 8 to 14 s each on 4 vCPUs (AMD EPYC).", "PBEsol+U search for the lowest filling of the orbitals (8 atoms, 12 k-points, spin-polarised, light settings): 36 s on 4 vCPUs (AMD EPYC).", "HSE06 single point, with its SCF unconverged, 3 runs (spin-polarised, cell with vacuum): from 94 s (16 atoms, 12 k-points) to 7.3 min (24 atoms, 8 k-points) on 16 vCPUs (AMD EPYC), summing to 12 min.", "HSE06 single point (16 atoms, 12 k-points, spin-polarised, cell with vacuum): 46 min on 16 vCPUs (AMD EPYC).", "r²SCAN relaxation in a fixed cell, with its SCF unconverged, 3 runs (12 k-points, spin-polarised, cell with vacuum): from 9.6 min (24 atoms, 3 steps) to 15 min (40 atoms) on 16 vCPUs (AMD EPYC), summing to 37 min.", "r²SCAN single point, with its SCF unconverged, 2 runs (40 atoms, 21 k-points, spin-polarised, cell with vacuum): 12 min to 2.3 h each on 16 vCPUs.", "r²SCAN single point with band energies, with its SCF unconverged (40 atoms, 21 k-points, bands at 21 k-points, spin-polarised, cell with vacuum): 11 min on 16 vCPUs (Intel Xeon).", "Together these used 310 vCPU-hours.", "These runs were for 5 cuts of its faces together."]}}